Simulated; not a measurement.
{"formula": "SrCa2Sb2", "space_group": "P-3m1", "property": "lattice thermal conductivity", "of": {"temperature_K": 300}, "method": {"name": "the phonons' Boltzmann equation with three-phonon, four-phonon and isotope scattering, and wave-like tunnelling between branches, on forces from r²SCAN+rVV10", "program": "The DFT code, phono3py 4.13 and FourPhonon 1.3, with our own scripts for the force constants", "known_error": "In our test of r²SCAN near 300 K on 44 crystals that are bonded in three dimensions, it lay typically 13% above single crystals' measured values and 50% above polycrystals', and one in ten was off by a factor of 2."}, "notes": ["The crystal is taken as perfectly ordered, and any mixing of its elements on one kind of site, as in a solid solution, would usually lower the conductivity, and greatly if their masses differ widely.", "The conductivity is a mean over directions, for the perfect lattice as it is at 0 K, whether or not that survives to this temperature.", "The force constants were fitted to the forces in 114 randomly displaced supercells, with Born charges found by perturbation theory with r²SCAN.", "The strongest bonds set the cubic forces' share, which says little of a loosely held atom.", "The carriers' medians are weighted by the heat that each mode carries, and that of the free path needn't be the product of the other two. These medians follow whichever modes still carry the heat, so more scattering can raise them.", "Branches are counted from the lowest at each wavevector.", "The phonons' mesh has 2,475 wavevectors, and a listed mode's share of the heat is that of all its equivalent wavevectors together. The modes nearest Γ also stand for the longer waves that the mesh misses, so their shares, and those of the lowest frequencies, depend on the mesh.", "Tunnelling between branches is in the conductivity, and is left out of the shares of the heat and of the medians.", "Wavevectors q are in the reciprocal axes of the conventional cell.", "The values leave out spin–orbit coupling.", "The remaining notes are on the crystal's structure and ground state.", "The gap in r²SCAN+rVV10 is typically 20 to 30% too narrow, by our tests."], "structure": {"cell": {"a": 5.117, "c": 7.925}, "sites": [["Sr", "1a", 0, 0, 0], ["Ca", "2d", "1/3", "2/3", 0.3538], ["Sb", "2d", "1/3", "2/3", 0.7624]], "relaxed_in": "r²SCAN+rVV10", "starting_structure": "a calculated one, made by putting other elements into a structure from the Materials Project or the Crystallography Open Database and relaxing it with the learned potential PET-OMat"}, "values": {"conductivity_W_per_m_K": 3.1, "conductivity_by_axis_W_per_m_K": {"a": 2.9, "b": 2.9, "c": 3.4}, "isotopically_pure_conductivity_W_per_m_K": 3.1, "conductivity_in_100_nm_grains_W_per_m_K": 2.1, "conductivity_by_axis_within_one_100_nm_grain_W_per_m_K": {"a": 2.0, "b": 2.0, "c": 2.4}, "frequency_below_which_heat_is_carried_in_100_nm_grains_cm-1": {"50%": 57, "90%": 89}, "percent_of_heat_by_the_lowest_three_branches_in_100_nm_grains": 72, "lattice_thermal_diffusivity_mm2_per_s": 2.8, "isochoric_heat_capacity_MJ_per_m3_K": 1.11, "heat_carriers": {"median_free_path_nm": 28, "median_speed_km_per_s": 2.1, "median_lifetime_ps": 11, "percent_of_heat_capacity_that_carries_half_the_heat": 2.1}, "frequency_below_which_heat_is_carried_cm-1": {"50%": 47, "90%": 84}, "percent_of_heat_by_frequency_cm-1": {"0 to 20": 13, "20 to 30": 16, "30 to 40": 12, "40 to 50": 11, "50 to 60": 13, "60 to 70": 13, "70 to 80": 10, "80 to 90": 6, "90 to 100": 3, "over 100": 4}, "percent_of_heat_by_branch": {"1": 22, "2": 27, "3": 29, "4": 7, "5": 7, "6": 1, "7 to 15": 5}, "modes_that_carry_the_most_heat": [{"branch": 2, "at": "q = (1/15, 0, 1/11)", "equivalent_wavevectors": 6, "frequency_cm-1": 15, "speed_km_per_s": 2.4, "lifetime_ps": 180, "percent_of_heat": 3.0}, {"branch": 1, "at": "q = (1/15, 0, 1/11)", "equivalent_wavevectors": 6, "frequency_cm-1": 12, "speed_km_per_s": 2.2, "lifetime_ps": 210, "percent_of_heat": 2.9}, {"branch": 3, "at": "q = (1/15, 0, 0)", "equivalent_wavevectors": 6, "frequency_cm-1": 20, "speed_km_per_s": 4.0, "lifetime_ps": 44, "percent_of_heat": 2.5}, {"branch": 3, "at": "q = (0, 1/15, 1/11)", "equivalent_wavevectors": 6, "frequency_cm-1": 26, "speed_km_per_s": 4.1, "lifetime_ps": 51, "percent_of_heat": 2.5}, {"branch": 3, "at": "q = (0, 0, 1/11)", "equivalent_wavevectors": 2, "frequency_cm-1": 12, "speed_km_per_s": 3.2, "lifetime_ps": 190, "percent_of_heat": 1.8}, {"branch": 3, "at": "q = (1/15, 1/15, 1/11)", "equivalent_wavevectors": 12, "frequency_cm-1": 38, "speed_km_per_s": 3.9, "lifetime_ps": 16, "percent_of_heat": 1.2}, {"branch": 2, "at": "q = (1/15, 0, 0)", "equivalent_wavevectors": 6, "frequency_cm-1": 13, "speed_km_per_s": 2.6, "lifetime_ps": 42, "percent_of_heat": 1.1}, {"branch": 1, "at": "q = (1/15, 0, 0)", "equivalent_wavevectors": 6, "frequency_cm-1": 11, "speed_km_per_s": 2.1, "lifetime_ps": 58, "percent_of_heat": 0.9}], "heat_capacity_weighted_anharmonic_linewidth_percent_of_frequency": 1.5, "cubic_forces_at_classical_thermal_displacements_percent_of_harmonic": 19, "four_phonon_percent_of_heat_carrying_phonons_scattering": 8, "tunnelling_percent_of_conductivity": 2}, "ground_state": {"method": "r²SCAN+rVV10", "program": "dft", "energy_above_hull_meV_per_atom": 0, "magnetic_order": "none"}, "notes_on_the_results": {"notes": ["The conductivity would be 10% higher without four-phonon scattering, and 1% lower in the relaxation-time approximation.", "Our own correction for the longest sound waves, which phono3py's mesh samples poorly, gives 7% of the conductivity.", "The grains' walls are taken to scatter every phonon. The conductivity in grains includes 0.07 W/(m K) of tunnelling, which was calculated again with the walls' scattering added to the modes' widths. The values by axis within one grain include tunnelling.", "By the fitted force constants, the lowest optical mode at Γ is 77 cm⁻¹, moving the atoms mostly perpendicular to c, with 85% of its kinetic energy on Sb and 15% on Ca; and the lowest mode of the waves that double the cell, at L, is 46 cm⁻¹, with 62% of its kinetic energy on Sb, 20% on Sr and 18% on Ca. A mode can be low because its atoms are heavy, so these shares needn't show which atom is held most loosely.", "A separate calculation of its harmonic spectrum, by frozen waves, found no imaginary mode at its own wavevectors."]}, "run_times": {"this_property": ["Drawing of randomly displaced supercells: 1 s on 4 vCPUs (AMD EPYC).", "r²SCAN+rVV10 single point, 52 runs (30 atoms): from 9 s (2×2×2 k-mesh) to 21 s (18 k-points) on 16 vCPUs (AMD EPYC), summing to 10 min.", "r²SCAN+rVV10 single point, 66 runs: from 14 s (20 atoms, 2×2×2 k-mesh) to 29 s (25 atoms, 2×2×2 k-mesh) on 4 vCPUs (AMD EPYC), summing to 21 min.", "r²SCAN DFPT permittivity and Born charges with their ground state (5 atoms, 108 k-points, further k-points of its own for the field's response): 24 s on 4 vCPUs (AMD EPYC).", "phono3py and FourPhonon, phonon Boltzmann transport with three-phonon scattering and randomly sampled four-phonon processes, after a fit of force constants to given forces (5 atoms, 2,475 three-phonon q-points): 2.7 min on 16 vCPUs (AMD EPYC).", "Together these used 4.9 vCPU-hours."]}}